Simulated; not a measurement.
{"property": "formation energy and charge levels of a defect in a 2D semiconductor or insulator", "host": "monolayer HfSe₂ (1T)", "formula": "HfSe2", "defect": "the atoms of N₂ on a site of Se", "symbol": "N₂_Se", "series": ["Groups on a site of Se, in monolayer HfSe₂, with what is put in changing", "Monolayers with N₂ on the site of an anion, with the host changing"], "method": "Plane-wave PAW DFT in our DFT code, on a free-standing monolayer that repeats only in its plane, with no symmetry and no vibrations. r²SCAN+rVV10 made 90 rough relaxations in a cell of 36 sites at one k-point, from different sites, remade bonds, random moves and net spins, and from the lowest neutral shapes among 120 relaxations in a learned potential. The search had no starts from the learned potential PET-MAD. In 3,051 other cases its starts gave a neutral form over 0.1 eV (4% of a typical gap) below the other first starts' in 1.0%, and such a form of another defect in 2.4%. That test covered only neutral states. r²SCAN+rVV10 relaxed the lowest few at each charge in the main cell of 108 sites at Γ, and HSE06, which has no dispersion here, relaxed the lowest few of those, and each charge's shape at the next. r²SCAN+rVV10 also tried HSE06's lowest. rev-vdW-DF2 relaxed only r²SCAN+rVV10's lowest, or failing that HSE06's. Each of these three functionals has its own lattice, which is held. Forces were brought under 0.025 eV/Å. The charges from −2 to +2 were tried. The screened hybrid is a single point on HSE06's structure. It is r²SCAN with a share of exact exchange that follows the sheet's calculated screening, from 8% at short range to 100% at long range. Spin–orbit coupling is only in the values that name it, which are single points with any moment along the normal. Each listed charge's lowest state in the main cell was tested by our DFT code's search for lower electronic states. A charged cell is corrected to a lone defect by our own form of the dielectric-slab correction (after Komsa and others, Phys. Rev. X 4, 031044), with r²SCAN+rVV10's static polarisabilities and the far atoms' potentials.", "lab_check_and_known_error": "This kind missed its lab check for levels, sites and ionisation energies, and passed it for the type of doping. The levels were measured by tunnelling in Mo and W dichalcogenides on substrates, while these sheets are free, and are themselves uncertain by 0.1 to 0.35 eV. With spin–orbit shifts added, HSE06's one-electron levels missed 21 measured depths by 0.30 eV on average (14% of the gap, against a mark of 10%), mostly by being shallower, and ordered 87% of clearly different pairs rightly. Its charge transition levels missed 12 by 0.29 eV (15%), the screened hybrid's by 0.27 (14%), and both ordered only 55% rightly. HSE06 had the measured type of doping in 24 of 26 cases, and the site, shape or spin in 10 of 14, some of them measured on thicker crystals, and two hosts' ionisation energies missed by 3% on average. Before doubtful measurements were set aside those were 25 of 29, 10 of 15 and, for three hosts, 6%. No formation energy was checked against a measurement. In r²SCAN+rVV10, and mostly in Mo and W dichalcogenides, a cell about twice as large moved formation energies and levels by 0.02 eV on average (under 1% of the mean energy or gap), though a shallow carrier's can move by 0.2. In that functional VASP repeated 49 formation energies to 0.02 eV on average (0.7% of their mean size), and 99 levels to under 0.01 eV (0.3% of the gap). In 59 cases from across this kind, a search with three times the starts found an HSE06 state that was over 0.1 eV lower (4% of a typical gap) at 10 of 195 charges, by up to 0.85 eV, though at none in a Mo or W dichalcogenide.", "definitions": "A defect counts as named while its guests stay near their sites and no other atom leaves its own by most of a bond. Other defects of the same atoms, such as swaps, weren't searched in full. Charge transition levels are thermodynamic, between the lowest shapes and spins found at each charge, and include the weakly screened energy of charging a sheet in vacuum. Of the band gaps, only the screened hybrid's and G₀W₀'s have that energy too, so a level just beyond another method's edge (a negative depth) can be inside a free sheet's gap. The screened hybrid's depths can be a few tenths of an eV too large, as its gap is mostly wider than G₀W₀'s and lacks spin–orbit coupling. A substrate or a dielectric would narrow the gap, and make donors and acceptors shallower. A carrier spreads over the cell if its mean weight on the outer half of the atoms is over 60% of that on all. A charge that is only such a carrier isn't counted, and a method that doesn't hold a charge has no value for its levels. A defect that is positive at mid-gap acts as a donor, and one that is negative as an acceptor, while a neutral one may still be a deep trap. There two charges are given where a level lies within 0.1 eV, and a neutral defect's spread carrier counts as given up. The screening length is 2π times the in-plane polarisability. One-electron levels are Kohn–Sham eigenvalues above that method's valence band, aligned by the far atoms with no charge correction. They're among the ten bands on either side of the last filled one, less those that spread over the cell. Without spin or spin–orbit coupling each holds two electrons. HSE06's solid reservoirs have r²SCAN+rVV10's cells, which are scaled to its own minimum unless they hold layers, chains or molecules. In a limit that is rich in one of the host's elements, the monolayer sets the other's, and no further compound is considered. A method in which the monolayer is unstable against its elements has no such limits. Heights count from the bent sheet, and nearest atoms are in Å from the defect's middle, with z along the normal. Moments are Hirshfeld's. A small v is a vacancy.", "notes": ["N₂_Se(+1) is counted, in r²SCAN+rVV10 and the runs that start from it, with another shape. There: One N lies 0.51 Å inwards and 0.60 Å sideways from a site of Se, with 1 N at 1.17 Å and 2 Hf at 2.33 and 2.42 Å. From it, that site's other neighbours are 1 Hf at 3.22 Å. One N lies 0.51 Å inwards and 0.60 Å sideways from a site of Se, with 1 N at 1.17 Å and 2 Hf at 2.33 and 2.42 Å.", "N₂_Se(0) is counted, in r²SCAN+rVV10 and the runs that start from it, with a net spin of 2 μB (but nearer 0 with spin–orbit coupling, where it's free) and another shape. There: One N lies 0.71 Å inwards and 0.31 Å sideways from a site of Se, with 1 N at 1.30 Å and 3 Hf at 2.03 and 2.26 (×2) Å. One N lies 0.15 Å inwards and 0.85 Å sideways from a site of Se, with 1 N at 1.30 Å and 2 Hf at 2.15 Å.", "At the charge +2 the atoms ended in HSE06 as another defect than when neutral, or didn't settle, so the levels and the stable charges leave it out."], "host_values": {"lattice_constants_Å": {"HSE06": [3.771], "r²SCAN+rVV10": [3.755], "rev-vdW-DF2": [3.75]}, "bonds_in_HSE06_Å": {"Hf–Se": [2.68]}, "band_gap_eV": {"HSE06": 1.36, "screened hybrid": 2.06, "r²SCAN+rVV10": 0.95, "rev-vdW-DF2": 0.57, "r²SCAN+rVV10 with spin–orbit coupling": 0.78, "G₀W₀ from r²SCAN, on HSE06's structure": 2.03}, "valence_band_from_the_vacuum_eV": {"HSE06": -6.14, "screened hybrid": -6.49, "r²SCAN+rVV10": -5.9, "rev-vdW-DF2": -5.69, "r²SCAN+rVV10 with spin–orbit coupling": -5.71}, "static_screening_length_in_r²SCAN+rVV10_Å": 133.8, "formation_energy_eV_per_formula_unit": {"HSE06": -4.65, "r²SCAN+rVV10": -4.4, "rev-vdW-DF2": -3.82}}, "formation_energy_when_neutral_eV": {"caution": "Some of these results are doubtful; see the notes after them.", "from N₂ gas and solid Se (P3_121)": {"HSE06": 2.73, "r²SCAN+rVV10": 2.22, "rev-vdW-DF2": 1.62}, "on the two limits": "They are lower bounds, since a guest's own compounds with the host's elements may form first, which can raise them by several eV.", "Hf-rich, with N from N₂ gas": {"HSE06": 0.41, "r²SCAN+rVV10": 0.02, "rev-vdW-DF2": -0.29}, "Se-rich, with N from N₂ gas": {"HSE06": 2.73, "r²SCAN+rVV10": 2.22, "rev-vdW-DF2": 1.62}, "notes_on_the_results": {"caution": ["The defect overlaps its images, so this value depends on the cell's size. In r²SCAN+rVV10 it moves by +0.26 eV from Γ to the zone's boundary. In r²SCAN+rVV10 and rev-vdW-DF2 a carrier spreads over the cell, unlike in HSE06. At the charge 0, r²SCAN+rVV10 has another shape or spin than HSE06, and rev-vdW-DF2 starts from that."]}}, "charge_with_the_Fermi_level_at_mid_gap": {"HSE06": "-1", "screened hybrid": "-1", "r²SCAN+rVV10": "-1", "rev-vdW-DF2": "-1"}, "charges_stable_within_the_gap": {"HSE06": [1, 0, -1, -2], "screened hybrid": [1, 0, -1, -2]}, "charge_transition_levels": [{"transition": "(+1/0)", "caution": "Some of these results are doubtful; see the notes after them.", "from_the_vacuum_eV": {"HSE06": -5.86, "screened hybrid": -5.92, "r²SCAN+rVV10": -5.94, "rev-vdW-DF2": -6.31, "r²SCAN+rVV10 with spin–orbit coupling": -6.09}, "above_the_valence_band_eV": {"HSE06": 0.28, "screened hybrid": 0.57, "r²SCAN+rVV10": -0.04, "rev-vdW-DF2": -0.62, "r²SCAN+rVV10 with spin–orbit coupling": -0.37}, "below_the_conduction_band_eV": {"HSE06": 1.08, "screened hybrid": 1.48, "r²SCAN+rVV10": 1.0, "rev-vdW-DF2": 1.18, "r²SCAN+rVV10 with spin–orbit coupling": 1.16}, "notes_on_the_results": {"caution": ["The defect overlaps its images, so this value depends on the cell's size. In r²SCAN+rVV10 it moves by +0.16 eV from Γ to the zone's boundary. In r²SCAN+rVV10, rev-vdW-DF2 and r²SCAN+rVV10 with spin–orbit coupling a carrier spreads over the cell, unlike in HSE06. At the charge +1, r²SCAN+rVV10 has another shape or spin than HSE06, and rev-vdW-DF2 starts from that. At the charge 0, r²SCAN+rVV10 has another shape or spin than HSE06, and rev-vdW-DF2 starts from that."]}}, {"transition": "(0/-1)", "caution": "Some of these results are doubtful; see the notes after them.", "from_the_vacuum_eV": {"HSE06": -5.73, "screened hybrid": -5.83, "r²SCAN+rVV10": -5.74, "rev-vdW-DF2": -5.52, "r²SCAN+rVV10 with spin–orbit coupling": -5.57}, "above_the_valence_band_eV": {"HSE06": 0.41, "screened hybrid": 0.67, "r²SCAN+rVV10": 0.15, "rev-vdW-DF2": 0.18, "r²SCAN+rVV10 with spin–orbit coupling": 0.15}, "below_the_conduction_band_eV": {"HSE06": 0.96, "screened hybrid": 1.39, "r²SCAN+rVV10": 0.8, "rev-vdW-DF2": 0.39, "r²SCAN+rVV10 with spin–orbit coupling": 0.64}, "notes_on_the_results": {"caution": ["The defect overlaps its images, so this value depends on the cell's size. In r²SCAN+rVV10 it moves by -0.14 eV from Γ to the zone's boundary. In r²SCAN+rVV10, rev-vdW-DF2 and r²SCAN+rVV10 with spin–orbit coupling a carrier spreads over the cell, unlike in HSE06. At the charge 0, r²SCAN+rVV10 has another shape or spin than HSE06, and rev-vdW-DF2 starts from that."]}}, {"transition": "(-1/-2)", "caution": "Some of these results are doubtful; see the notes after them.", "from_the_vacuum_eV": {"HSE06": -5.23, "screened hybrid": -5.28, "r²SCAN+rVV10": -5.26, "rev-vdW-DF2": -5.22, "r²SCAN+rVV10 with spin–orbit coupling": -5.25}, "above_the_valence_band_eV": {"HSE06": 0.9, "screened hybrid": 1.21, "r²SCAN+rVV10": 0.64, "rev-vdW-DF2": 0.48, "r²SCAN+rVV10 with spin–orbit coupling": 0.46}, "below_the_conduction_band_eV": {"HSE06": 0.46, "screened hybrid": 0.85, "r²SCAN+rVV10": 0.32, "rev-vdW-DF2": 0.09, "r²SCAN+rVV10 with spin–orbit coupling": 0.32}, "notes_on_the_results": {"caution": ["In rev-vdW-DF2 a carrier spreads over the cell, unlike in HSE06."]}}], "agreement_of_the_methods": "HSE06, r²SCAN+rVV10 and rev-vdW-DF2 agree on the sign of the formation energy from the elements, and span 1.11 eV, or 41% of the largest. HSE06, screened hybrid, r²SCAN+rVV10 and rev-vdW-DF2 agree on its charge at mid-gap. From the vacuum, the 4 functionals' (+1/0) levels span 0.45 eV, or 33% of HSE06's gap. From the vacuum, the 4 functionals' (0/-1) levels span 0.31 eV, or 23% of HSE06's gap. From the vacuum, the 4 functionals' (-1/-2) levels span 0.06 eV, or 4% of HSE06's gap.", "states": [{"charge": 1, "method": "HSE06", "net_spin_μB": 1, "structure": "One N lies 0.36 Å inwards and 0.54 Å sideways from a site of Se, with 1 N at 1.15 Å and 2 Hf at 2.27 and 2.53 Å. From it, that site's other neighbours are 1 Hf at 3.34 Å. One N lies 0.32 Å outwards and 0.62 Å sideways from a site of Se, with 1 N at 1.15 Å and 1 Hf at 2.43 Å.", "largest_moments_μB": ["N 0.30", "N 0.23", "Hf 0.18", "Se 0.07", "Hf 0.07"], "Bader_charges_e": ["N -0.49", "N -0.13"], "one_electron_levels_in_the_gap_eV": {"HSE06": ["0.02: up, filled, 42% on N, 36% on Se, 22% on Hf", "1.25: down, empty, 53% on Hf, 33% on Se, 15% on N"], "r²SCAN+rVV10 with spin–orbit coupling": ["0.52: empty", "0.71: empty"]}, "charge_correction_eV": 0.44, "nearest_atoms": ["N 0.09 -0.45 1.14", "N -0.09 0.45 1.83", "Hf 0.28 -2.28 -0.19", "Hf -1.60 1.06 0.03", "Hf 2.53 1.29 -0.32", "Se -1.53 3.30 1.55", "Se -1.52 -3.23 1.49", "Se -1.61 -1.07 -1.65", "Se -3.43 -0.03 1.57", "Se 2.17 -1.02 -1.57", "Se 2.19 -3.22 1.45", "Se 2.28 3.20 1.46", "Se 0.33 2.12 -1.50", "Se 4.06 0.08 1.43", "Hf -3.46 -2.18 -0.06"], "next_states_found": [{"higher_by_eV": {"HSE06": 0.03}, "net_spin_μB": 1, "structure": "One N lies 0.50 Å inwards and 0.60 Å sideways from a site of Se, with 1 N at 1.16 Å and 2 Hf at 2.35 and 2.45 Å. From it, that site's other neighbours are 1 Hf at 3.24 Å. One N lies 0.50 Å inwards and 0.59 Å sideways from a site of Se, with 1 N at 1.16 Å and 2 Hf at 2.35 and 2.45 Å."}]}, {"charge": 0, "method": "HSE06", "net_spin_μB": 0, "structure": "One N lies 0.64 Å inwards and 0.64 Å sideways from a site of Se, with 1 N at 1.23 Å and 2 Hf at 2.13 and 2.23 Å. From it, that site's other neighbours are 1 Hf at 3.18 Å. One N lies 0.64 Å inwards and 0.63 Å sideways from a site of Se, with 1 N at 1.23 Å and 2 Hf at 2.14 and 2.23 Å.", "Bader_charges_e": ["N -0.63", "N -0.63"], "one_electron_levels_in_the_gap_eV": {"HSE06": [], "r²SCAN+rVV10 with spin–orbit coupling": ["0.25: empty"]}, "nearest_atoms": ["N -0.61 0.00 0.89", "N 0.61 0.00 0.89", "Hf 0.00 -1.93 0.20", "Hf 2.09 1.28 -0.18", "Hf -2.09 1.29 -0.18", "Se -1.89 -0.96 -1.62", "Se 1.90 -0.97 -1.62", "Se -3.82 0.19 1.49", "Se 3.82 0.19 1.49", "Se 0.00 2.27 -1.57", "Se -1.96 -3.09 1.61", "Se 1.96 -3.09 1.61", "Se 1.91 3.37 1.47", "Se -1.91 3.37 1.48", "Hf -3.78 -2.01 -0.06", "Hf 3.78 -2.01 -0.06"], "next_states_found": [{"higher_by_eV": {"HSE06": 0.22}, "net_spin_μB": 0, "structure": "One N lies 0.42 Å inwards and 0.48 Å sideways from a site of Se, with 1 N at 1.19 Å and 2 Hf at 2.11 and 2.27 Å. From it, that site's other neighbours are 1 Hf at 3.21 Å. One N lies 0.26 Å outwards and 0.65 Å sideways from a site of Se, with 1 N at 1.19 Å and 1 Hf at 2.22 Å."}, {"higher_by_eV": {"HSE06": 0.24}, "net_spin_μB": 2, "structure": "One N lies 0.66 Å inwards and 0.36 Å sideways from a site of Se, with 1 N at 1.23 Å and 3 Hf at 2.11 and 2.47 (×2) Å. One N lies 0.12 Å inwards and 0.74 Å sideways from a site of Se, with 1 N at 1.23 Å and 2 Hf at 2.33 Å."}]}, {"charge": -1, "method": "HSE06", "net_spin_μB": 1, "structure": "One N lies 0.73 Å inwards and 0.30 Å sideways from a site of Se, with 1 N at 1.30 Å and 3 Hf at 2.03 and 2.26 (×2) Å. One N lies 0.16 Å inwards and 0.85 Å sideways from a site of Se, with 1 N at 1.30 Å and 2 Hf at 2.15 Å.", "largest_moments_μB": ["N 0.40", "N 0.23", "Hf 0.08", "Hf 0.06", "Hf 0.06"], "Bader_charges_e": ["N -1.00", "N -0.65"], "one_electron_levels_in_the_gap_eV": {"HSE06": ["0.94: down, empty, 40% on N, 37% on Hf, 24% on Se"], "r²SCAN+rVV10 with spin–orbit coupling": ["0.21: empty"]}, "charge_correction_eV": 0.44, "nearest_atoms": ["N -0.50 0.29 0.81", "N 0.50 -0.29 1.41", "Hf -2.02 1.17 -0.21", "Hf 1.48 1.16 0.16", "Hf -0.26 -1.86 0.16", "Se 3.59 0.13 1.61", "Se 1.69 -3.18 1.61", "Se 1.64 -0.95 -1.53", "Se -0.16 2.37 -1.67", "Se -2.13 -1.05 -1.66", "Se -3.96 0.18 1.45", "Se -2.14 3.34 1.44", "Hf 3.50 -2.02 0.05", "Se -2.15 -3.07 1.61", "Se 1.58 3.40 1.60"]}, {"charge": -2, "method": "HSE06", "net_spin_μB": 0, "structure": "One N lies 0.73 Å inwards and 0.32 Å sideways from a site of Se, with 1 N at 1.37 Å and 3 Hf at 1.96 and 2.17 (×2) Å. One N lies 0.08 Å inwards and 0.87 Å sideways from a site of Se, with 1 N at 1.37 Å and 2 Hf at 2.09 Å. Of the host's atoms, these have drawn together: Hf–Hf from 3.77 to 3.28 Å and Hf–Hf from 3.77 to 3.41 Å (×2).", "Bader_charges_e": ["N -1.16", "N -0.83"], "one_electron_levels_in_the_gap_eV": {"HSE06": [], "r²SCAN+rVV10 with spin–orbit coupling": []}, "charge_correction_eV": 1.8, "nearest_atoms": ["N -0.51 0.30 0.81", "N 0.51 -0.30 1.49", "Hf -1.96 1.13 -0.22", "Hf -0.22 -1.77 0.20", "Hf 1.42 1.07 0.20", "Se 1.70 -3.17 1.62", "Se 3.60 0.11 1.63", "Se -0.15 2.39 -1.67", "Se -2.14 -1.06 -1.68", "Se 1.65 -0.95 -1.57", "Se -3.98 0.19 1.44", "Se -2.15 3.35 1.44", "Hf 3.47 -2.00 0.06", "Se 1.58 3.40 1.61", "Se -2.15 -3.07 1.61"]}], "lowest_neutral_shapes_of_the_search": [{"method": "r²SCAN+rVV10, roughly, in the small cell", "above_the_lowest_eV": 0.0, "net_spin_μB": 0, "structure": "One N lies 0.60 Å inwards and 0.54 Å sideways from a site of Se, with 1 N at 1.24 Å and 2 Hf at 2.15 and 2.19 Å. From it, that site's other neighbours are 1 Hf at 3.04 Å. One N lies 0.53 Å inwards and 0.73 Å sideways from a site of Se, with 1 N at 1.24 Å and 2 Hf at 2.13 and 2.25 Å."}, {"method": "r²SCAN+rVV10, roughly, in the small cell", "above_the_lowest_eV": 0.0, "net_spin_μB": 0, "structure": "One N lies 0.64 Å inwards and 0.42 Å sideways from a site of Se, with 1 N at 1.23 Å and 3 Hf at 2.10, 2.27 and 2.78 Å. One N lies 0.39 Å inwards and 0.79 Å sideways from a site of Se, with 1 N at 1.23 Å and 2 Hf at 2.15 and 2.27 Å."}, {"method": "r²SCAN+rVV10, roughly, in the small cell", "above_the_lowest_eV": 0.09, "net_spin_μB": 2, "structure": "One N lies 0.65 Å inwards and 0.35 Å sideways from a site of Se, with 1 N at 1.24 Å and 3 Hf at 2.09, 2.43 and 2.47 Å. One N lies 0.12 Å inwards and 0.77 Å sideways from a site of Se, with 1 N at 1.24 Å and 2 Hf at 2.30 Å."}, {"method": "r²SCAN+rVV10, roughly, in the small cell", "above_the_lowest_eV": 0.4, "net_spin_μB": 0, "structure": "One N lies 0.62 Å inwards and 0.11 Å sideways from a site of Se, with 1 N at 1.23 Å and 3 Hf at 2.29 (×2) and 2.32 Å. One N lies 0.26 Å outwards and 0.75 Å sideways from a site of Se, with 1 N at 1.23 Å and 1 Hf at 2.16 Å."}], "run_times": ["r²SCAN+rVV10 single point in our DFT code (36 atoms): 17 s on 4 vCPUs (AMD EPYC).", "r²SCAN+rVV10 rough relaxations of the search, up to eight in turn, in our DFT code, 18 runs (37 atoms): 104 to 1,679 s each on 4 vCPUs (AMD EPYC 9755).", "relaxations with a learned potential, and not DFT (37 atoms): 3 s on one shared H100.", "r²SCAN+rVV10 single point in our DFT code, 7 runs (108 to 109 atoms): 94 to 374 s each on 16 vCPUs (AMD EPYC, AMD EPYC 9755).", "r²SCAN+rVV10 relaxation in our DFT code, 14 runs (109 atoms): 337 to 1,139 s each on 16 vCPUs (AMD EPYC 9755).", "HSE06 single point in our DFT code (108 atoms): 19 s on one H100.", "HSE06 relaxation in our DFT code, 19 runs (109 atoms): 21 to 53 s each on one H100.", "HSE06 search for a lower electronic state in our DFT code, 6 runs (109 atoms): 71 to 96 s each on one H100.", "r²SCAN+rVV10 search for a lower electronic state in our DFT code, 6 runs (109 atoms): 891 to 1,873 s each on 16 vCPUs (AMD EPYC 9755).", "screened hybrid single point in our DFT code (108 atoms): 45 s on one H200.", "screened hybrid single point with a search for a lower electronic state in our DFT code, 5 runs (109 atoms): 80 to 187 s each on one H100.", "rev-vdW-DF2 single point in our DFT code (108 atoms): 130 s on 16 vCPUs (AMD EPYC).", "rev-vdW-DF2 relaxation with a search for a lower electronic state in our DFT code, 5 runs (109 atoms): 340 to 1,508 s each on 16 vCPUs (AMD EPYC 9755).", "r²SCAN+rVV10 spin–orbit single point in our DFT code (108 atoms): 25 s on one H200.", "r²SCAN+rVV10 spin–orbit single point with a search for a lower electronic state in our DFT code, 5 runs (109 atoms): 36 to 70 s each on one H100.", "r²SCAN+rVV10 search for a lower electronic state in our DFT code, in which at least one calculation stopped for want of memory, 2 runs (109 atoms): 670 to 730 s each on 16 vCPUs (AMD EPYC 9755).", "r²SCAN+rVV10 search for a lower electronic state in our DFT code, 2 runs (109 atoms): 32 to 67 s each on one H100."]}